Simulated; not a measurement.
{"formula": "YPd2Ag3", "space_group": "P6/mmm", "property": "electric field gradients and quadrupole couplings", "method": {"name": "r²SCAN", "program": "our DFT code", "known_error": "In our tests on 74 crystals, 83 quadrupole couplings of various elements lay typically 10% from the measured ones, and within 25% four times in five, though small ones can be far off."}, "notes": ["The gradients are for atoms at rest. Vzz is the tensor's principal value of largest size. A coupling is the size of eQVzz/h, for the isotope's tabulated quadrupole moment Q (Stone, IAEA, INDC(NDS)-0833, 2021).", "The gradient at Pd is what is left of large parts that cancel. In our repeats of gradients over 0.3 × 10²¹ V/m² that passed our other checks, our DFT code's and VASP's sizes differed by over a quarter at 3 of 36 sites of Pd and 12 of 55 of Pt."], "caution": "Some of these results are doubtful; see the notes after them.", "values": {"sites": {"Y": {"Vzz_1e21_V_per_m2": 10.5, "asymmetry": 0.0}, "Pd": {"Vzz_1e21_V_per_m2": -4.99, "asymmetry": 0.0, "Vzz_axis": "along c", "isotope": "105Pd", "quadrupole_coupling_size_MHz": 79.7, "highest_NQR_line_MHz": 23.9}, "Ag": {"Vzz_1e21_V_per_m2": 9.56, "asymmetry": 0.57}}}, "structure": {"cell": {"a": 5.352, "c": 4.614}, "sites": [["Y", "1a", 0, 0, 0], ["Pd", "2c", "1/3", "2/3", 0], ["Ag", "3g", 0.5, 0, 0.5]], "relaxed_in": "r²SCAN", "starting_structure": "a guess, made by putting other elements into a known structure and scaling its cell"}, "ground_state": {"method": "r²SCAN", "program": "our DFT code", "energy_above_hull_meV_per_atom": 130, "magnetic_order": "none"}, "notes_on_the_results": {"notes": ["By Löwdin's projections, Pd's d orbitals hold 9.48 electrons, and dxy + dx²−y² − (dxz + dyz)/2 − dz² is +0.02, with z along the axis of Vzz. These counts move charge from anions to cations, so they compare only between sites with like neighbours, and to about 0.03 electron. A positive imbalance makes Vzz more positive, but uneven p orbitals, which aren't counted, often outweigh it.", "At Y and Ag, a coarser mesh of k-points may change the gradient by up to a quarter, or by 0.04 × 10²¹ V/m² where it is small."]}, "run_times": {"this_property": ["Our DFT code, r²SCAN single point with electric field gradients, 2 runs (6 atoms): 18 s (2,016 k-points) and 26 s (4,050 k-points) on 4 vCPUs (AMD EPYC).", "Our DFT code, r²SCAN single point (6 atoms, 891 k-points): 14 s on 4 vCPUs (AMD EPYC).", "Together these used 3.9 vCPU-minutes."]}}